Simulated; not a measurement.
{"formula": "FePdGa2", "space_group": "P4/mmm", "property": "plasma frequency and Fermi velocity", "method": {"name": "r²SCAN", "program": "The DFT code and BoltzTraP2 26.3.1", "known_error": "In our tests on 28 metals, its plasma frequencies missed the measured ones by 13% in the median and were mostly too high, most of all in the magnets Fe and FeSn, at 1.7 and 2.6 times the measured."}, "notes": ["BoltzTraP2 interpolated the bands from 189 irreducible k-points. The sums over the Fermi surface are at 300 K, without spin–orbit coupling. The plasma frequency is Drude's, unscreened. All electrons are taken to have one mean free path λ, which isn't calculated. Correlations that make electrons heavier are left out.", "These are the figures of the magnetic order that is given, and can change much with that order.", "The remaining notes are on the crystal's structure and ground state.", "r²SCAN puts the magnetic metals Cr, Fe and Co too low in energy beside many of their compounds, so one that has been made can seem unstable, most of all where that element is among its competing phases.", "r²SCAN can give a metal moments that are too large, or that the real one lacks, and can choose the wrong order."], "values": {"plasma_frequency_eV": 4.21, "rms_fermi_velocity_1e5_m_per_s": 5.4, "resistivity_times_mean_free_path_1e-16_ohm_m2": 15.7, "lowest_plasma_frequency_eV": 2.77, "highest_plasma_frequency_eV": 4.77, "resistivity_times_mean_free_path_along_best_axis_1e-16_ohm_m2": 12.4, "resistivity_times_mean_free_path_along_worst_axis_1e-16_ohm_m2": 34.4}, "structure": {"cell": {"a": 2.963, "c": 6.117}, "sites": [["Fe", "1a", 0, 0, 0], ["Pd", "1b", 0, 0, 0.5], ["Ga", "2h", 0.5, 0.5, 0.2276]], "relaxed_in": "r²SCAN", "starting_structure": "a calculated one from the Alexandria database"}, "ground_state": {"method": "r²SCAN", "program": "dft", "energy_above_hull_meV_per_atom": 98, "magnetic_order": "antiferromagnetic"}, "notes_on_the_results": {"notes": ["The plasma frequency is 4.77 eV in the ab plane and 2.77 along c, with a root mean square of 4.21. On their own k-mesh, these sums have 0.31 states per eV and atom at the Fermi level.", "The resistivity times λ is 12.4 × 10⁻¹⁶ Ω m² in the ab plane and 34.4 along c, with a harmonic mean of 15.7."]}, "run_times": {"this_property": ["r²SCAN single point with band energies, 3 runs (8 atoms, 810 k-points, spin-polarised): from 10 s (bands at 75 k-points) to 20 s (bands at 320 k-points) on 16 vCPUs (AMD EPYC), summing to 46 s.", "BoltzTraP2, band interpolation and Boltzmann transport, 2 runs (8 atoms, 10 bands): 9 s (75 irreducible k-points) and 10 s (189 irreducible k-points) on 4 vCPUs (AMD EPYC).", "Together these used 14 vCPU-minutes."]}}